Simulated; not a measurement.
{"formula": "AgAuTe4", "space_group": "P2/c", "property": "relaxed structure and ground state", "method": {"name": "HSEsol", "program": "dft", "in_general": "The crystal is relaxed with density functional theory in a plane-wave PAW code, using HSEsol, a hybrid of PBEsol with a quarter of exact exchange at short range, with spin. DFT starts from a learned potential's guess (PET-MAD or PET-OMat) where that lies near the starting structure, and from the starting structure too where the guess goes far. A few collinear magnetic orders are tried wherever a moment survives, and the relaxation keeps the starting symmetry unless such an order lowers it. All this is at 0 K, for perfectly ordered crystals, without zero-point energy, spin–orbit coupling, a Hubbard U or long-range dispersion forces. Here r²SCAN relaxes each crystal first and searches its magnetic orders. HSEsol then relaxes it again on a coarser k-mesh, and its energy is corrected to the usual mesh by the change that r²SCAN shows between the two. In HSE06, where we tested it, that leaves an error of about 2 meV per atom in an insulator, and up to 20 in a metal. Where both functionals give a crystal no moments and a gap of over 0.15 eV, and r²SCAN shows that the coarser mesh displaces its structure, that is corrected in the same way.", "caveats": ["HSEsol keeps HSE06's screening length, which HSE06's authors chose partly by its agreement with 13 solids' measured band gaps."]}, "structure": {"cell": {"a": 8.887, "b": 4.503, "c": 10.055, "beta": 124.02}, "sites": [["Ag", "2e", 0, 0.0366, 0.25], ["Au", "2b", 0.5, 0.5, 0], ["Te", "4g", 0.2057, 0.4695, 0.2037], ["Te", "4g", 0.3069, 0.1046, 0.044]], "relaxed_in": "HSEsol", "starting_structure": "a measured one from the Crystallography Open Database", "before_relaxation": {"space_group": "P2/c", "cell": {"a": 8.864, "b": 4.478, "c": 10.178, "beta": 124.44}, "sites": [["Ag", "2e", 0, 0.0182, 0.25], ["Au", "2b", 0.5, 0.5, 0], ["Te", "4g", 0.2014, 0.4722, 0.2011], ["Te", "4g", 0.3089, 0.0955, 0.0455]]}}, "values": {"volume_Å3_per_atom": 27.8, "density_g_per_cm3": 8.12, "formation_energy_eV_per_atom": -0.102, "band_gap_eV": 0.0, "magnetic_order": "none"}, "measured": ["Measured at an unlisted temperature: a = 8.864 Å, b = 4.478 Å, c = 10.178 Å and β = 124.44° (TMPM. Tschermaks Mineralogische und Petrographische Mitteilungen 33, 203, 1984; COD 1509207). The relaxed volume is 0.1% larger. In the measured cell, the relaxed fractional coordinates put every atom within 0.09 Å of its measured place."], "notes_on_the_results": {"notes": ["Relaxed AgAuTe₄: space group P2/c, 12 atoms in the primitive cell, 27.80 Å³ per atom, 8.12 g/cm³", "Neighbours: Ag has 6 Te (2 at 2.75, 2 at 2.88 and 2 at 3.32 Å) [AgTe₆ octahedron, uneven bonds, angles 71 to 109°]. Au has 6 Te (2 at 2.65, 2 at 2.68 and 2 at 3.38 Å) [AuTe₄ square, angles 84 to 96°]. Te1 has 1 Au at 2.65 Å, 1 Te at 2.78 Å and 2 Ag at 2.88 and 3.32 Å. Te2 has 2 Au at 2.68 and 3.38 Å, 1 Ag at 2.75 Å and 1 Te at 2.78 Å.", "Formation energy: −0.102 eV per atom, from fcc Ag (space group Fm-3m), fcc Au (space group Fm-3m) and trigonal Te (space group P3_121).", "Magnetism: no moments. No lower state with moments came from a search in r²SCAN, or from a start with high spins in HSEsol.", "r²SCAN had relaxed the crystal to 29.46 Å³ per atom.", "Band gap (HSEsol): none, or under 0.05 eV. The band edges aren't followed once the gap has closed, so how far the bands overlap or have crossed is unknown."]}, "run_times": {"this_calculation": ["r²SCAN single point, 4 runs (12 atoms): from 9 s (48 k-points) to 17 s (128 k-points) on 4 vCPUs (AMD EPYC), summing to 52 s.", "r²SCAN single point, 4 runs (12 atoms): from 11 s (270 k-points) to 29 s (100 k-points, spin-polarised, light settings) on 16 vCPUs, summing to 87 s.", "r²SCAN relaxation (12 atoms, 112 k-points, 8 steps): 15 s on 16 vCPUs (AMD EPYC).", "HSEsol single point, 5 runs (12 atoms, 48 k-points): from 1.8 min to 5.5 min (spin-polarised) on 16 vCPUs, summing to 21 min.", "PBEsol+U single point (12 atoms, 12 k-points, spin-polarised): 6 s on 4 vCPUs (AMD EPYC).", "HSEsol relaxation (12 atoms, 48 k-points, 6 steps): 12 min on 16 vCPUs (AMD EPYC).", "r²SCAN single point with band energies, 3 runs (12 atoms, 144 k-points): from 13 s (bands at 22 k-points) to 31 s (bands at 17 k-points) on 16 vCPUs, summing to 63 s.", "HSEsol single point with band energies (12 atoms, 48 k-points, bands at 8 k-points): 3.8 min on 16 vCPUs (AMD EPYC).", "Together these used 11 vCPU-hours."]}}